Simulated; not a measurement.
{"formula": "KOH", "space_group": "Cmcm", "property": "relaxed structure and ground state", "method": {"name": "RPBE", "program": "dft", "in_general": "The crystal is relaxed with density functional theory in a plane-wave PAW code, using RPBE, a GGA functional, with spin. DFT starts from a learned potential's guess (PET-MAD or PET-OMat) where that lies near the starting structure, and from the starting structure too where the guess goes far. A few collinear magnetic orders are tried wherever a moment survives, and the relaxation keeps the starting symmetry unless such an order lowers it. All this is at 0 K, for perfectly ordered crystals, without zero-point energy, spin–orbit coupling, a Hubbard U or long-range dispersion forces.", "caveats": ["When hot, KOH is cubic, with its OH ions oriented at random. This is an ordered monoclinic form."]}, "values": {"volume_Å3_per_atom": 20.1, "density_g_per_cm3": 1.55, "formation_energy_eV_per_atom": -1.227, "band_gap_eV": 2.64, "least_direct_gap_eV": 2.64, "magnetic_order": "none"}, "structure": {"cell": {"a": 4.076, "b": 14.503, "c": 4.08}, "sites": [["K", "4c", 0, 0.1663, 0.25], ["O", "4c", 0, 0.3535, 0.25], ["H", "4c", 0, 0.4205, 0.25]], "relaxed_in": "RPBE", "starting_structure": "a measured one, of the deuterated compound, from the Crystallography Open Database", "before_relaxation": {"space_group": "P2_1/c", "cell": {"a": 5.903, "b": 3.942, "c": 7.922, "beta": 113.95}, "sites": [["K", "4e", 0.205, 0.243, 0.441], ["O", "4e", 0.266, 0.736, 0.211], ["H", "4e", 0.431, 0.639, 0.737]]}}, "measured": ["The calculation began from the structure of COD 1538672 (Mach et al., Zeitschrift für anorganische und allgemeine Chemie 553, 187, 1987)."], "notes_on_the_results": {"notes": ["Relaxed KOH: space group Cmcm, 6 atoms in the primitive cell, 20.10 Å³ per atom, 1.55 g/cm³", "The crystal began in space group P2_1/c with 12 atoms in the primitive cell, and ended within 0.03 Å of this higher symmetry.", "Neighbours: K has 5 O (1 at 2.72 and 4 at 2.90 Å) [KO₅ square pyramid]. O has 1 H at 0.97 Å and 5 K (1 at 2.72 and 4 at 2.90 Å). H has 1 O at 0.97 Å. The shortest K–K distance is 3.77 Å.", "The strongest bonds, judged by their lengths, form layers, and the shortest contact between those is H–H at 3.08 Å.", "DFT ends in this structure both from the starting structure and from a learned potential's guess.", "Formation energy: −1.227 eV per atom, from bcc K (space group Im-3m), O₂ molecules and H₂ molecules.", "Magnetism: no moments survive from a start with parallel spins.", "Band gap (RPBE): 2.64 eV, direct, at Γ."]}, "run_times": {"this_calculation": ["RPBE single point, 3 runs (spin-polarised): from 6 s (6 atoms, 72 k-points) to 11 s (12 atoms, 50 k-points) on 4 vCPUs (Intel Xeon), summing to 27 s.", "RPBE relaxation, 7 runs: from 4 s (6 atoms, 72 k-points, 2 steps) to 1.8 min (12 atoms, 60 k-points, 34 steps) on 4 vCPUs (Intel Xeon), summing to 4.6 min.", "RPBE relaxation (12 atoms, 168 k-points, 2 steps): 4 s on 16 vCPUs (AMD EPYC).", "RPBE single point with band energies, 2 runs (6 atoms, 72 k-points): 2 s (bands at 4 k-points) and 4 s (bands at 99 k-points) on 4 vCPUs (Intel Xeon).", "Together these used 22 vCPU-minutes."]}}